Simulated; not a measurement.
{"formula": "Ta2FePtSn2", "space_group": "I-42d", "property": "point defect", "of": {"defect": "interstitial H"}, "method": {"name": "HSE06 supercell at one k-point, with the atoms held where r²SCAN left them after a search in PBEsol, and corrected for its size", "program": "VASP 6.6.1, with our DFT code for the band gap and the permittivities, and pydefect 0.10.1 for the correction", "known_error": "Hydrogen's levels were 0.09 eV from measured ones on average in eight semiconductors."}, "notes": ["Charges from +1 to −1 were calculated, in a supercell of 60 atoms whose images lie 11.4 Å apart. There, at one mean-value k-point, away from Γ, VASP relaxed 13 defect structures with PBEsol, and then, with r²SCAN, the best at each charge that the defect held. A relaxation stops, often at its first step in the second functional, once it is predicted to gain under 4 meV more in the first or 8 meV in the second, and that gain is counted. One that runs out of steps may have up to 50 meV left. The size correction (after Kumagai and Oba) uses a static permittivity of 31 to 32 by axis.", "HSE06 may make the gap of a non-magnetic compound of Fe far too wide, as it does pyrite's by over 1 eV, so levels may lie nearer one edge or both than is given.", "The remaining notes are on the crystal's structure and ground state.", "r²SCAN puts the magnetic metals Cr, Fe and Co too low in energy beside many of their compounds, so one that has been made can seem unstable, most of all where that element is among its competing phases.", "In an intermetallic compound, boride, carbide or silicide of a transition metal, the gap in r²SCAN can be too wide as well as too narrow."], "caution": "Some of these results are doubtful; see the notes after them.", "values": {"host_band_gap_eV": 1.4, "stable_charges": null, "transition_levels": null}, "structure": {"cell": {"a": 6.107, "c": 12.094}, "sites": [["Ta", "8d", 0.2348, 0.25, 0.125], ["Fe", "4a", 0, 0, 0], ["Pt", "4b", 0, 0, 0.5], ["Sn", "8d", 0.7638, 0.25, 0.125]], "relaxed_in": "r²SCAN", "starting_structure": "a calculated one from the Open Quantum Materials Database"}, "ground_state": {"method": "r²SCAN", "program": "our DFT code", "energy_above_hull_meV_per_atom": 9, "magnetic_order": "none"}, "notes_on_the_results": {"notes": ["VASP then ran HSE06 on three of the defect's structures and on the perfect cell, with the atoms held. Those are the states that were stable in r²SCAN or might become so, and the hybrid hasn't tested any other charge. The valence-band top is the perfect cell's highest level, moved by r²SCAN's step from its k-point to the true top, and the gap of 1.4 eV is HSE06's by our DFT code. These values leave out spin–orbit coupling, which narrows the ground state's gap by 0.05 eV.", "The defect seems to be neutral at every Fermi level, with no level found in the gap. No positive state was found to be stable in the gap (though the crossing (+1/0) lies only 0.23 eV inside the valence band). No negative state was found to be stable in the gap.", "Counting from the valence-band top, the study from r²SCAN's energies, in the same gap, has (+1/−1) at 1.15 eV.", "At a charge of 0, with one unpaired electron, it has 1 Ta at 1.83 Å.", "At a charge of 0 the host's own atoms have taken moments in the hybrid, which the runs without spin lack. That can make it far too stable, so these levels and energies can't be trusted.", "In our runs such a defect very seldom keeps an odd electron at every Fermi level, so another stable charge and its level may well have been missed. Only its likeliest places were calculated, so a lower one may have been missed. Only the nearest neighbours are listed, so longer bonds may be left out.", "The remaining notes are on the crystal's structure and ground state.", "The crystal lies 9 meV per atom above another structure of this formula, one from our own calculations in space group R3m."]}, "run_times": {"this_property": ["Our DFT code, r²SCAN single point (12 atoms, 75 k-points): 12 s on 4 vCPUs (AMD EPYC).", "Our DFT code, HSE06 single point with band energies (12 atoms, 75 k-points, bands at 3 k-points): 88 s on 16 vCPUs (AMD EPYC).", "Our DFT code, r²SCAN single point with band energies (12 atoms, 75 k-points, bands at 4 k-points): 9 s on 4 vCPUs (AMD EPYC).", "Our DFT code, r²SCAN DFPT Γ-point phonons, permittivity and Born charges with their ground state (12 atoms, 5×5×5 k-mesh, further k-points of its own for the field's response): 99 s on 16 vCPUs (AMD EPYC).", "pydefect, finite-size charge corrections, 15 runs: 2 to 3 s each on 4 vCPUs, summing to 32 s.", "Its runs, timed or not, include those on the perfect crystal, and the semilocal search for the defect's structures."]}}